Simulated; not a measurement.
{"formula": "Ga2V2O7", "space_group": "C2/c", "property": "effective masses", "method": {"name": "r²SCAN+U without spin–orbit coupling or phonons, as the bare bands' conductivity masses, averaged over each edge's carriers at 300 K", "program": "The DFT code and BoltzTraP2 26.3.1"}, "notes": ["A carrier's mass is the harmonic mean over directions.", "The distance to the next band is the least at one k-point, among the states within 0.1 eV of the edge.", "A density-of-states mass is that of one band with both spins which would hold as many carriers.", "The moments are held in their order, which a real crystal may have lost at 300 K. Another order, even of nearly the same energy, can halve or double a heavy mass.", "These masses can depend strongly on the U, and with the same U two codes differed by a quarter in one of our tests. Real carriers in such a crystal may hop as small polarons, which are left out.", "Coordinates of k are in the reciprocal axes of the conventional cell.", "The remaining notes are on the crystal's structure and ground state.", "r²SCAN+U can choose the wrong magnetic order, or give one to a crystal that really has none.", "A U can give moments to a compound with one d electron that really has none, as it does the metal SrVO₃, and VO₂, whose ions really pair."], "caution": "Some of these results are doubtful; see the notes after them.", "structure": {"cell": {"a": 6.426, "b": 8.319, "c": 10.155, "beta": 105.02}, "sites": [["Ga", "8f", 0.0394, 0.1777, 0.4899], ["V", "8f", 0.2394, 0.4756, 0.1973], ["O", "4e", 0, 0.4998, 0.25], ["O", "8f", 0.053, 0.0263, 0.6313], ["O", "8f", 0.1882, 0.2969, 0.1085], ["O", "8f", 0.2231, 0.3423, 0.5915]], "relaxed_in": "r²SCAN+U (U = 1 eV on V)", "starting_structure": "a calculated one from the Alexandria database"}, "values": {"electron_mass_mₑ": 5.1, "electron_masses_by_direction_mₑ": {"at 14° from c": 3.4, "at 14° from the normal to the bc plane": 6.1, "along b": 7.8}, "electron_density_of_states_mass_mₑ": 4.2, "effective_density_of_conduction_states_at_300_K_per_cm3": 2.2e+20, "conduction_bottom_at": "near k = (0, 0.33, 0)", "distance_to_the_next_conduction_band_of_its_spin_eV": 0.0, "distance_to_the_conduction_bottom_of_the_other_spin_eV": 0.9, "hole_mass_mₑ": 4.1, "hole_masses_by_direction_mₑ": {"along a": 2.6, "normal to the ab plane": 4.4, "along b": 8.9}, "hole_density_of_states_mass_mₑ": 2.6, "effective_density_of_valence_states_at_300_K_per_cm3": 1.1e+20, "valence_top_at": "zone-boundary point k = (0, 1, 0)", "distance_to_the_next_valence_band_of_its_spin_eV": 0.0, "distance_to_the_valence_top_of_the_other_spin_eV": 2.38}, "ground_state": {"method": "r²SCAN+U", "program": "dft", "energy_above_hull_meV_per_atom": 77, "magnetic_order": "ferromagnetic", "kind_of_order_is_decided_in_this_method": false}, "notes_on_the_results": {"notes": ["HSE06 puts the conduction bottom near k = (0, 0.5, 0), so the electrons' masses may differ from these.", "The gap of these bands, 0.83 eV, is well under HSE06's, 2.41, but HSE06 can overstate the gaps of such compounds, so either may be the nearer.", "The remaining notes are on the crystal's structure and ground state.", "The magnetic order is undecided, since the lowest states are too close to rank with confidence.", "The gap depends on the order: in r²SCAN+U and on the same k-points, another state, with opposed spins and no net moment, has a gap that is 0.25 eV wider."], "on_the_method": {"known_error": "We have no test on magnets or on bands as narrow as its electrons' and holes', whose masses depend strongly on the functional and the U, and whose real carriers often hop as small polarons."}}, "run_times": {"this_property": ["r²SCAN+U single point with band energies, 6 runs (22 atoms, 180 k-points, spin-polarised): from 19 s (bands at 1 k-point) to 60 s (bands at 288 k-points) on 16 vCPUs (AMD EPYC), summing to 4.2 min.", "BoltzTraP2, band interpolation and Boltzmann transport (22 atoms, 8 bands, 415 irreducible k-points): 7 s on 4 vCPUs (Intel Xeon).", "Together these used 68 vCPU-minutes."]}}